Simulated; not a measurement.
{"formula": "Al2GeO5", "space_group": "Cmcm", "property": "band gap", "method": {"name": "HSE06, without phonons or spin–orbit coupling, but for the values that name the coupling", "program": "dft"}, "caution": "The crystal's structure or ground state is in some doubt; see the notes after the results.", "values": {"band_gap_eV": 6.02, "gap_type": "direct", "valence_top_at": "Γ", "conduction_bottom_at": "Γ", "least_direct_gap_eV": 6.02, "band_gap_with_spin_orbit_eV": 6.02}, "structure": {"cell": {"a": 3.58, "b": 9.339, "c": 9.429}, "sites": [["Al", "8f", 0, 0.1371, 0.0617], ["Ge", "4c", 0, 0.8165, 0.25], ["O", "4c", 0, 0.2464, 0.25], ["O", "8f", 0, 0.0497, 0.6145], ["O", "8f", 0, 0.3121, 0.5782]], "relaxed_in": "r²SCAN", "starting_structure": "a calculated one from the Alexandria database"}, "ground_state": {"method": "r²SCAN", "program": "dft", "energy_above_hull_meV_per_atom": 58, "band_gap_eV": 4.88, "magnetic_order": "none"}, "notes_on_the_results": {"notes": ["Spin–orbit coupling doesn't change the gap in r²SCAN on this structure, and so is taken not to change HSE06's.", "The remaining notes are on the crystal's structure and ground state.", "The crystal lies 58 meV per atom above another structure of this formula, one built by analogy with a form of Al₂SiO₅, in space group P-1."], "on_the_method": {"known_error": "In our tests on 19 crystals other than halides to which it gave over 6 eV, HSE06 missed the measured gap, mostly an edge of absorption, by 0.65 eV on average, and was usually too narrow."}}, "run_times": {"this_property": ["HSE06 single point with band energies (16 atoms, 48 k-points, bands at 3 k-points): 18 s on 16 vCPUs (AMD EPYC).", "r²SCAN+SOC single point with band energies (16 atoms, 80 k-points, with a search for the band edges over many further k-points): 16 s on 16 vCPUs (AMD EPYC).", "Together these used 9.1 vCPU-minutes.", "Of these, the runs added for a study of the band edges with spin–orbit coupling (methods run: r²SCAN+SOC) used 4.3 vCPU-minutes.", "A calculation may also rest on runs that weren't added for it."]}}